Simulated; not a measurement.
{"title": "On fluorinated monoclinic ZrO₂(-111), with 18.0 F per nm², AlCl(CH₃)₂ hands one Cl to one Zr atom that has 1 already, and leaves with one of the surface's halogen atoms", "sort": "barrier of a ligand exchange", "process": "A model of a step in thermal atomic layer etching. Materials and reagents are varied systematically, so this pair needn't be a known or workable etch.", "equation": "F* + AlCl(CH₃)₂ → Cl* + AlF(CH₃)₂", "notation": "A star marks what is bound to the surface. Each gas is the one written molecule, though some would condense or form dimers, as those of Al and Ga do strongly.", "surface": "fluorinated monoclinic ZrO₂(-111), with 18.0 F per nm². The reacting atom is one of the top Zr atoms, chosen for its bonds to F. Before any exchange it has 5 F and 3 O as neighbours, of which 1 F is terminal. Only paths that hand the ligand to that atom were searched. It already carries 1 Cl in place of as many of the surface's F, in the lowest form that a search with the potential and DFT's relaxations found.", "series": [{"series": "On fluorides and fluorinated surfaces, AlCl(CH₃)₂ hands one Cl to a metal atom that has 1 already, and leaves with one of the surface's halogen atoms", "what_changes": "the surface", "here": "fluorinated monoclinic ZrO₂(-111), with 18.0 F per nm²"}, {"series": "On fluorinated monoclinic ZrO₂(-111), with 18.0 F per nm², a reagent hands one Cl to one Zr atom that has 1 already, and leaves with one of the surface's halogen atoms", "what_changes": "the reagent", "here": "AlCl(CH₃)₂"}, {"series": "On fluorinated monoclinic ZrO₂(-111), with 18.0 F per nm², AlCl(CH₃)₂ hands one Cl after another to one Zr atom", "what_changes": "the number that the atom has already", "here": 1}], "method": {"slab": "The slab was cut from the bulk crystal, with 3 trilayers, of which the lowest is held. Some of the top layer's O were each exchanged for two F, at places that were sought with the learned potential PET-MAD and ranked in r²SCAN+rVV10. That layer is an oxyfluoride, with about a quarter of the F below the surface. Its back has the same ending, which is held too. For this record DFT relaxed all but the 48 held atoms of the slab's 132 (Zr₃₆O₄₈ClF₄₇), in a periodic cell of 11.97 by 12.18 Å at 114° (1.33 nm²) that is 27.5 Å high.", "dft": "Plane-wave PAW DFT, with a cutoff of 570 eV (around which the plane waves fade out), the Γ point alone, Gaussian smearing of 0.02 eV and a dipole correction. Each gas is one molecule in a box, at the same cutoff. Structures were converged on r²SCAN+rVV10's own forces, to 0.03 eV/Å unless a doubt says otherwise, by our optimiser, in which a learned potential only chooses the next point. Each energy is then a single point with a search for lower electronic states, magnetic ones included. The values in HSE06-D3(BJ), rev-vdW-DF2, RPBE and ωB97M-V are such single points on r²SCAN+rVV10's structures, and not those methods' own minima or saddles. RPBE has no dispersion term, so can put a state that dispersion binds, as it does a large adsorbed molecule, far too high.", "search": "Paths were searched with the potential PET-MAD (PET-MAD-S 1.6, learned from r²SCAN without spin), with D3(BJ) added. From 16 choices of reacting atoms it relaxed 248 poses with the bonds half made, tried to climb from 44 of them to saddles, and drove the bonds from 20 other starts, and found 22 paths, repeats included. The choices were of these sorts: Al goes to a terminal F that isn't bonded to that Zr atom; Al goes to a bridging F of the same Zr atom; Al goes to a bridging F that isn't bonded to that Zr atom. 5 of the lowest paths were then tried in DFT. The record gives one that runs downhill from the gas if there is one, and otherwise the lowest, preferring those without side reactions. Each saddle has a negative curvature in DFT, and was followed down on both sides. A lower path, or another reaction altogether, may exist. Any barrier between the gas and the path's start wasn't searched for in DFT. Where a path's products lie above its saddle, it was ranked mostly by their energy in the potential. The potential also searched for deeper bound states, from about 30 starts in which the ligand had already passed.", "zero_point_terms": "They are harmonic, from the vibrations of 14 atoms at and around the reacting bonds, with all the others held.", "warnings": "The optimiser's points go through the program's interface for dynamics, which can warn of a trajectory's energy whenever the search jumps to an unrelated structure. A real change of electronic state at a given structure shows against its single point, and is then listed as a doubt."}, "known_errors": ["This sort missed our check against the temperatures at which chlorosilanes begin to exchange Cl for F on fluoride powders, which tests only an order. Over 14 cases, the path's highest point over the free reagent in r²SCAN+rVV10 put 16 of 22 like pairs (73%) in the measured order, where the mark was 75% and chance gives 50%. No other reagent or sort of surface was tested. Si(CH₃)₄, which doesn't react, lay above SiCl₄ on 5 of the 5 fluorides that have both values, where the mark was 5 of 6. No single step's measured barrier was found.", "A search with twice the effort and another seed led DFT to a highest saddle or a product over 0.1 eV lower in 8 of 28 repeated cases (by up to 1.19 eV), and to another sort of outcome in 3. On bare oxides alone, it found a lower one in 4 of 7. A finer k-mesh changed 14 cases' energies by 0.003 eV on average (0.4% of their mean size), and by at most 0.01.", "Molecules and crystals passed our check of the changes between like cases, against measured or tabulated enthalpies, which include the vibrations that these energies lack. r²SCAN+rVV10's mean errors, with their shares of the enthalpies' mean size, were 0.17 eV (5%) for 19 sublimations of halides, 0.10 eV (9%) for 13 gaseous dimers and adducts, 0.31 eV (33%) for 9 gas reactions that each exchange two to four F for Cl (half of it from InF₃ alone) and 0.33 eV (35%) for 4 reactions that form gaseous acetylacetonates. In the first two groups its values mostly lie above the enthalpies. On r²SCAN+rVV10's structures the four shares were 4, 8, 50 and 52% in HSE06-D3(BJ); 11, 10, 39 and 46% in rev-vdW-DF2; 43, 42, 41 and 53% in RPBE; 4, 5, 35 and 24% in ωB97M-V.", "Energies are electronic ones, extrapolated to no smearing, with no zero-point, thermal or entropy terms and no spin–orbit coupling. They hold for this slab and coverage, and the slab's size wasn't varied for this case."], "doubts": ["Some of these results are doubtful; see the notes after them."], "reacting_bonds": {"site_and_mechanism": "Al goes to a bridging F that isn't bonded to that Zr atom", "bonds_to_form": ["Cl134–Zr112", "Al133–F124"], "bonds_to_break": ["Al133–Cl134"], "bonds_free_to_break_or_stay": ["F124–Zr103", "F124–Zr106"]}, "outcome": "One saddle was found on the path. This path's largest rise is from the adsorbed complex to the products apart. Off this path, a larger rise is the leaving molecule's desorption (with any later settling of the surface), after the exchange, from the most strongly bound state that a separate search found.", "values": [{"quantity": "barrier", "definition": "The energy of the saddle less that of the adsorbed complex. The path itself starts 0.03 eV above the latter, and no barrier between those two was calculated.", "eV": {"r²SCAN+rVV10": 0.76, "HSE06-D3(BJ)": 0.94, "rev-vdW-DF2": 0.81, "RPBE": 0.97, "ωB97M-V": 0.76}, "agreement": "The slab's 4 methods with dispersion span 0.18 eV, or 24% of r²SCAN+rVV10's value.", "zero_point_term_to_add_eV": {"r²SCAN+rVV10": -0.01}}, {"quantity": "saddle's energy from the gas", "definition": "The energy of the saddle less that of the reactants apart. It's negative where the saddle lies below the gas's level.", "eV": {"r²SCAN+rVV10": -0.69, "HSE06-D3(BJ)": -0.71, "rev-vdW-DF2": -0.41, "RPBE": 0.93, "ωB97M-V": -0.73}, "agreement": "The slab's 4 methods with dispersion agree on the sign, and span 0.32 eV, or 46% of r²SCAN+rVV10's value. RPBE, without dispersion, has the opposite sign to r²SCAN+rVV10.", "zero_point_term_to_add_eV": {"r²SCAN+rVV10": 0.05}}, {"quantity": "reverse barrier", "definition": "The energy of the saddle less that of the path's end.", "eV": {"r²SCAN+rVV10": 0.27, "HSE06-D3(BJ)": 0.29, "rev-vdW-DF2": 0.27, "RPBE": 0.3, "ωB97M-V": 0.23}, "agreement": "The slab's 4 methods with dispersion span 0.06 eV, or 22% of r²SCAN+rVV10's value.", "zero_point_term_to_add_eV": {"r²SCAN+rVV10": -0.01}}, {"quantity": "largest rise", "definition": "Each method's own largest rise from one state to a later one, between the reactants and the products, among the path's states that it calculated. In r²SCAN+rVV10 it's from the adsorbed complex to the products apart.", "eV": {"r²SCAN+rVV10": 1.54, "HSE06-D3(BJ)": 1.61, "rev-vdW-DF2": 1.27, "RPBE": 0.97, "ωB97M-V": 1.59}, "agreement": "The slab's 4 methods with dispersion span 0.34 eV, or 22% of r²SCAN+rVV10's value.", "zero_point_term_to_add_eV": {"r²SCAN+rVV10": -0.07}}, {"quantity": "adsorption energy", "definition": "The energy of the adsorbed complex less that of the reactants apart. It's negative where the gas binds. That state is a chemically bound adduct, with Al133–F128 formed. Only places near the reacting sites were searched.", "eV": {"r²SCAN+rVV10": -1.44, "HSE06-D3(BJ)": -1.64, "rev-vdW-DF2": -1.22, "RPBE": -0.04, "ωB97M-V": -1.5}, "agreement": "The slab's 4 methods with dispersion agree on the sign, and span 0.42 eV, or 29% of r²SCAN+rVV10's value. RPBE, without dispersion, has the same sign as r²SCAN+rVV10.", "zero_point_term_to_add_eV": {"r²SCAN+rVV10": 0.06}}, {"quantity": "reaction energy", "definition": "The energy of the products apart less that of the reactants apart. It's negative where the step releases energy. The surface after was relaxed from this path's end, and may not be in its lowest form.", "eV": {"r²SCAN+rVV10": 0.1, "HSE06-D3(BJ)": -0.03, "rev-vdW-DF2": 0.05, "RPBE": 0.2, "ωB97M-V": 0.09}, "agreement": "The slab's 4 methods with dispersion lie on both sides of zero, and span 0.13 eV. RPBE, without dispersion, has the same sign as r²SCAN+rVV10.", "zero_point_term_to_add_eV": {"r²SCAN+rVV10": -0.01}}, {"quantity": "reaction energy before anything leaves", "definition": "The energy of the path's end less that of the reactants apart.", "eV": {"r²SCAN+rVV10": -0.95, "HSE06-D3(BJ)": -0.99, "rev-vdW-DF2": -0.68, "RPBE": 0.63, "ωB97M-V": -0.96}, "agreement": "The slab's 4 methods with dispersion agree on the sign, and span 0.31 eV, or 33% of r²SCAN+rVV10's value. RPBE, without dispersion, has the opposite sign to r²SCAN+rVV10.", "zero_point_term_to_add_eV": {"r²SCAN+rVV10": 0.06}}, {"quantity": "desorption energy of what leaves", "definition": "The energy of the products apart less that of the path's end. It includes the surface's relaxation afterwards, and no barrier to it was searched for.", "eV": {"r²SCAN+rVV10": 1.05, "HSE06-D3(BJ)": 0.96, "rev-vdW-DF2": 0.73, "RPBE": -0.43, "ωB97M-V": 1.05}, "agreement": "The slab's 4 methods with dispersion agree on the sign, and span 0.32 eV, or 30% of r²SCAN+rVV10's value. RPBE, without dispersion, has the opposite sign to r²SCAN+rVV10.", "zero_point_term_to_add_eV": {"r²SCAN+rVV10": -0.07}}, {"quantity": "energy of the deepest bound state that a separate search found", "definition": "From the reactants apart. The potential proposed it, and DFT relaxed it. The way into it wasn't calculated. In it the exchange is done, and the molecule that is to leave is still adsorbed. It has the bonds Zr103–Cl134 2.38, Zr104–F124 2.12, F124–Al133 1.81, F129–Al133 1.86, Al133–C135 1.93 and Al133–C139 1.93 Å.", "eV": {"r²SCAN+rVV10": -1.86, "HSE06-D3(BJ)": -2.04, "rev-vdW-DF2": -1.57, "RPBE": -0.32, "ωB97M-V": -1.9}, "agreement": "The slab's 4 methods with dispersion agree on the sign, and span 0.47 eV, or 25% of r²SCAN+rVV10's value. RPBE, without dispersion, has the same sign as r²SCAN+rVV10."}, {"quantity": "rise from that state", "definition": "The energy of the leaving gas and the surface after the step, less that state's. It is the leaving molecule's desorption (with any later settling of the surface), after the exchange, from the most strongly bound state that a separate search found. It matters only if the molecule reaches that state. The other values count from the path's own states.", "eV": {"r²SCAN+rVV10": 1.96, "HSE06-D3(BJ)": 2.01, "rev-vdW-DF2": 1.62, "RPBE": 0.52, "ωB97M-V": 1.99}, "agreement": "The slab's 4 methods with dispersion span 0.39 eV, or 20% of r²SCAN+rVV10's value."}], "rate_constants": {"about": "log₁₀ of rates in s⁻¹ over one saddle at one site, by harmonic transition-state theory. Each takes its method's energies, and r²SCAN+rVV10's quantum vibrations of the atoms that the zero-point terms cover, with those under 50 cm⁻¹ raised to that. The spread is that of the methods with dispersion. It isn't the whole error, since tunnelling, other paths, anharmonic motion and the other atoms' entropy are left out. None is given where a barrier is too low for the theory, or from a molecule that the method binds by under 3kT. They haven't been checked against measurements, and aren't rates of growth or etching.", "tables": [{"of": "From the gas over the saddle. It's for a free site and an ideal gas at 1 Torr, and holds while adsorbed molecules mostly desorb again. None is given where they would mostly fill the site. The products lie above this saddle, so the whole step can be far slower.", "rates": [{"celsius": 250, "log10_per_second": {"r²SCAN+rVV10": null, "HSE06-D3(BJ)": null, "rev-vdW-DF2": 2.1, "RPBE": -10.8, "ωB97M-V": null}}, {"celsius": 350, "log10_per_second": {"r²SCAN+rVV10": 3.9, "HSE06-D3(BJ)": 4.0, "rev-vdW-DF2": 1.6, "RPBE": -9.2, "ωB97M-V": 4.3}, "spread_in_decades": 2.7}]}, {"of": "From the adsorbed complex over the saddle. The molecule can desorb instead, so this doesn't rank gases by how readily they react. The products lie above this saddle, so the whole step can be far slower.", "rates": [{"celsius": 150, "log10_per_second": {"r²SCAN+rVV10": 3.3, "HSE06-D3(BJ)": 1.2, "rev-vdW-DF2": 2.7, "RPBE": null, "ωB97M-V": 3.3}, "spread_in_decades": 2.1}, {"celsius": 250, "log10_per_second": {"r²SCAN+rVV10": 5.1, "HSE06-D3(BJ)": 3.3, "rev-vdW-DF2": 4.5, "RPBE": null, "ωB97M-V": 5.0}, "spread_in_decades": 1.8}, {"celsius": 350, "log10_per_second": {"r²SCAN+rVV10": 6.2, "HSE06-D3(BJ)": 4.8, "rev-vdW-DF2": 5.8, "RPBE": null, "ωB97M-V": 6.2}, "spread_in_decades": 1.4}]}, {"of": "Backwards from the path's end over the saddle. The molecule can desorb instead, so this doesn't rank gases by how readily they react.", "rates": [{"celsius": 150, "log10_per_second": {"r²SCAN+rVV10": 9.3, "HSE06-D3(BJ)": 9.0, "rev-vdW-DF2": 9.2, "RPBE": null, "ωB97M-V": 9.7}, "spread_in_decades": 0.7}, {"celsius": 250, "log10_per_second": {"r²SCAN+rVV10": 9.9, "HSE06-D3(BJ)": 9.6, "rev-vdW-DF2": 9.8, "RPBE": null, "ωB97M-V": 10.2}, "spread_in_decades": 0.6}, {"celsius": 350, "log10_per_second": {"r²SCAN+rVV10": 10.3, "HSE06-D3(BJ)": 10.1, "rev-vdW-DF2": 10.2, "RPBE": null, "ωB97M-V": 10.6}, "spread_in_decades": 0.5}]}]}, "notes": ["Once the gas had left, the ligand moved to another atom, from Zr112 to Zr103."], "states": {"about": "All of these are r²SCAN+rVV10's, unless a key names another method. An atom's number is its place in the cell, and a bonded neighbour is any atom within about 1.3 times the sum of the covalent radii, which at a saddle can be a mere contact. Energies count from the surface before the step, with any arriving gas far away. An imaginary wavenumber is from DFT's curvature along a direction that the optimiser's model gave, so its size is a lower limit. A slab's gap and edges are those of the whole thin slab at its k-points, surface states and underside included, so they aren't the material's own. Where a molecule has no bound empty level, its LUMO is a state of its box. The dipole is the whole cell's, and is positive where its positive end is on top.", "in_order": [{"state": "the surface before the step", "is": "a minimum", "lengths_Å": {"F124–Zr103": 2.01, "F124–Zr106": 2.38}, "bonded_neighbours_Å": {"Zr103": "O109 1.98, O82 1.99, O91 2.24, F124 2.01, F115 2.07, F94 2.15, F100 2.37", "Zr106": "F127 1.89, F122 2.05, F100 2.20, F94 2.29, F124 2.38, O110 2.16, O92 2.23, O79 2.44, O89 2.57", "Zr112": "O109 2.02, O88 2.17, O86 2.20, F102 2.20, F118 2.23, F121 2.37, F117 2.39, Cl132 2.36", "F124": "Zr103 2.01, Zr106 2.38"}, "bader_charges_e": {"Zr103": 2.74, "Zr106": 2.78, "Zr112": 2.69, "F124": -0.72}, "gap_eV": {"r²SCAN+rVV10": 3.66, "HSE06-D3(BJ)": 4.62}, "band_edges_from_the_vacuum_eV": {"r²SCAN+rVV10": {"highest_filled": -8.6, "lowest_empty": -4.94}, "HSE06-D3(BJ)": {"highest_filled": -9.28, "lowest_empty": -4.67}}, "dipole_e_Å": 0.0}, {"state": "the arriving gas", "is": "a molecule of AlC₂H₆Cl", "lengths_Å": {"Al133–Cl134": 2.11}, "bonded_neighbours_Å": {"Al133": "C139 1.94, C135 1.94, Cl134 2.11", "Cl134": "Al133 2.11"}, "bader_charges_e": {"Al133": 2.36, "Cl134": -0.85}, "homo_lumo_gap_eV": {"r²SCAN+rVV10": 5.82, "HSE06-D3(BJ)": 6.49}}, {"state": "the adsorbed complex", "is": "a minimum off the path, the lowest that was found with the gas whole, which may lie at another site", "energy_eV": -1.44, "lengths_Å": {"Al133–Cl134": 2.33, "Al133–F128": 1.84, "Cl134–Zr103": 2.64}, "bonded_neighbours_Å": {"Zr103": "O109 1.97, O82 2.10, O91 2.32, F115 2.08, F94 2.12, F124 2.12, F100 2.45, Cl134 2.64", "F128": "Al133 1.84, Zr107 2.07", "Al133": "F128 1.84, C135 1.93, C139 1.94, Cl134 2.33", "Cl134": "Al133 2.33, Zr103 2.64"}, "bader_charges_e": {"Zr103": 2.74, "F128": -0.83, "Al133": 2.42, "Cl134": -0.75, "sum over the atoms from the gas": 0.19}, "gap_eV": {"r²SCAN+rVV10": 1.95, "HSE06-D3(BJ)": 2.86}, "dipole_e_Å": -0.04, "other_bonds_since_the_reactants": "Zr103–Cl134, Zr105–F127 and F128–Al133 formed, and Zr107–F125 and Zr108–F126 parted"}, {"state": "the path's start", "is": "a minimum", "energy_eV": -1.41, "lengths_Å": {"Cl134–Zr112": 4.46, "Al133–F124": 3.32, "Al133–Cl134": 2.31, "F124–Zr103": 2.07, "F124–Zr106": 2.16}, "other_bonds_since_the_reactants": "Zr103–Cl134 and F130–Al133 formed"}, {"state": "the saddle", "is": "a saddle", "energy_eV": -0.69, "lengths_Å": {"Cl134–Zr112": 3.41, "Al133–F124": 1.99, "Al133–Cl134": 2.87, "F124–Zr103": 2.24, "F124–Zr106": 2.34}, "angles_deg": {"Al133–Cl134–Zr112": 149, "Cl134–Al133–F124": 63, "Zr103–F124–Al133": 118, "Zr106–F124–Al133": 137}, "imaginary_wavenumber_per_cm": 76, "bonded_neighbours_Å": {"Zr103": "O109 1.98, O82 2.14, O91 2.26, F115 2.08, F94 2.11, F124 2.24, F100 2.56, Cl134 2.51", "Zr106": "F127 1.93, F122 2.06, F100 2.21, F94 2.26, F124 2.34, O110 2.16, O92 2.18, O79 2.39, O89 2.51", "Zr112": "O109 2.05, O88 2.19, O86 2.27, F102 2.19, F118 2.20, F121 2.24, F117 2.43, Cl132 2.38", "F124": "Al133 1.99, Zr103 2.24, Zr106 2.34", "Al133": "F130 1.87, F124 1.99, C135 1.93, C139 1.94", "Cl134": "Zr103 2.51"}, "bader_charges_e": {"Zr103": 2.7, "Zr106": 2.79, "Zr112": 2.7, "F124": -0.84, "Al133": 2.44, "Cl134": -0.65}, "gap_eV": {"r²SCAN+rVV10": 2.18, "HSE06-D3(BJ)": 3.1}, "dipole_e_Å": 0.15, "other_bonds_since_the_reactants": "F130–Al133 formed"}, {"state": "the path's end", "is": "a minimum", "energy_eV": -0.95, "lengths_Å": {"Cl134–Zr112": 2.61, "Al133–F124": 1.82, "Al133–Cl134": 3.57, "F124–Zr103": 2.18, "F124–Zr106": 2.98}, "bonded_neighbours_Å": {"Zr103": "O109 1.99, O82 2.12, O91 2.26, F115 2.08, F94 2.13, F124 2.18, F100 2.49, Cl134 2.62", "Zr106": "F127 1.92, F122 2.10, F94 2.23, F100 2.23, O110 2.14, O92 2.14, O79 2.29, O89 2.35", "Zr112": "O109 2.11, O88 2.30, O86 2.34, F118 2.19, F121 2.21, F102 2.27, F117 2.61, Cl132 2.40, Cl134 2.61", "F124": "Al133 1.82, Zr103 2.18", "Al133": "F124 1.82, F130 1.84, C135 1.93, C139 1.94", "Cl134": "Zr112 2.61, Zr103 2.62"}, "bader_charges_e": {"Zr103": 2.72, "Zr106": 2.77, "Zr112": 2.66, "F124": -0.85, "Al133": 2.46, "Cl134": -0.59}, "gap_eV": {"r²SCAN+rVV10": 2.28, "HSE06-D3(BJ)": 3.22}, "dipole_e_Å": 0.16, "other_bonds_since_the_reactants": "Zr103–Cl134 and F130–Al133 formed"}, {"state": "the surface after the step", "is": "a minimum", "lengths_Å": {"Cl134–Zr112": 4.25}, "bonded_neighbours_Å": {"Zr103": "O109 1.98, O82 2.07, O91 2.21, F115 2.08, F94 2.16, F100 2.33, Cl134 2.39", "Zr106": "F127 1.90, F122 2.08, F100 2.21, F94 2.23, O110 2.13, O92 2.18, O79 2.33, O89 2.42", "Zr112": "O109 2.00, O88 2.18, O86 2.24, F102 2.19, F118 2.21, F117 2.37, F121 2.40, Cl132 2.36", "Cl134": "Zr103 2.39"}, "bader_charges_e": {"Zr103": 2.67, "Zr106": 2.77, "Zr112": 2.69, "Cl134": -0.59}, "gap_eV": {"r²SCAN+rVV10": 3.62, "HSE06-D3(BJ)": 4.57}, "band_edges_from_the_vacuum_eV": {"r²SCAN+rVV10": {"highest_filled": -8.69, "lowest_empty": -5.07}, "HSE06-D3(BJ)": {"highest_filled": -9.36, "lowest_empty": -4.79}}, "dipole_e_Å": -0.08, "other_bonds_since_the_reactants": "Zr103–Cl134 formed"}, {"state": "the leaving gas", "is": "a molecule of AlC₂H₆F", "lengths_Å": {"Al133–F124": 1.66}, "bonded_neighbours_Å": {"F124": "Al133 1.66", "Al133": "F124 1.66, C135 1.94, C139 1.94"}, "bader_charges_e": {"F124": -0.89, "Al133": 2.41}, "homo_lumo_gap_eV": {"r²SCAN+rVV10": 6.15, "HSE06-D3(BJ)": 6.68}}]}, "structures": {"about": "Positions in Å of the reacting groups and the atoms that hold them, with the vacuum along +z. The minima and saddles are r²SCAN+rVV10's. The slab is periodic in its plane, so two bonded atoms may be printed a cell apart.", "the path's start": "O82 5.14 10.33 12.77; O91 3.07 11.11 13.98; F94 7.14 11.28 13.94; F100 6.31 8.66 14.37; Zr103 5.22 10.82 14.80; Zr106 8.35 9.39 14.75; O109 4.71 12.72 14.96; Zr112 5.58 14.54 15.10; F115 4.06 9.13 15.21; F124 6.83 10.29 16.00; F130 5.30 7.81 16.91; Al133 5.05 8.85 18.41; Cl134 4.50 10.86 17.38; C135 6.78 9.05 19.24; H136 7.54 9.40 18.53; H137 6.75 9.77 20.06; H138 7.14 8.10 19.65; C139 3.39 8.22 19.18; H140 2.57 8.20 18.45; H141 3.49 7.21 19.59; H142 3.07 8.86 20.00", "the saddle": "O82 5.17 10.39 12.76; O91 3.03 11.02 13.97; F94 7.13 11.18 14.29; F100 6.24 8.62 14.30; Zr103 5.11 10.85 14.85; Zr106 8.29 9.30 14.76; O109 4.61 12.74 14.56; Zr112 5.52 14.49 15.15; F115 4.00 9.18 15.42; F124 6.55 9.84 16.23; F130 5.47 7.68 16.89; Al133 5.86 9.15 17.97; Cl134 5.05 11.79 17.18; C135 7.52 9.05 18.94; H136 8.26 9.77 18.59; H137 7.36 9.24 20.01; H138 7.98 8.06 18.86; C139 4.10 9.25 18.79; H140 3.27 9.41 18.09; H141 3.90 8.31 19.31; H142 4.04 10.06 19.53", "the path's end": "O82 5.19 10.41 12.79; O91 2.99 11.00 13.93; F94 7.12 11.17 14.51; F100 6.24 8.72 14.42; Zr103 5.04 10.86 14.85; Zr106 8.37 9.33 14.65; O109 4.54 12.73 14.43; Zr112 5.52 14.38 15.28; F115 3.92 9.20 15.42; F124 6.10 9.89 16.50; F130 5.24 7.56 16.98; Al133 5.67 9.00 18.03; Cl134 5.34 12.39 16.95; C135 7.27 8.64 19.06; H136 8.05 9.37 18.84; H137 7.08 8.70 20.14; H138 7.69 7.66 18.85; C139 3.98 9.65 18.70; H140 3.25 9.97 17.95; H141 3.50 8.86 19.29; H142 4.11 10.50 19.38", "the deeper bound state": "O79 0.99 -1.75 12.40; O82 -1.83 -0.78 12.72; O86 -0.24 2.67 13.39; O88 -2.98 3.84 13.64; O89 2.58 0.01 13.65; O91 -3.94 -0.04 13.89; O92 1.75 -3.73 13.89; F94 0.12 0.08 14.22; F100 -0.77 -2.30 14.56; F102 -0.07 5.05 14.51; Zr103 -1.93 -0.32 14.75; Zr104 4.54 3.35 14.78; Zr106 1.36 -1.72 14.68; O109 -2.25 1.62 14.83; O110 3.41 -2.14 14.94; Zr112 -1.42 3.43 15.15; F115 -3.11 -1.92 15.40; F117 -2.40 5.56 15.44; F118 0.39 2.33 15.73; F121 -3.54 3.47 15.93; F122 2.11 -0.30 15.99; F124 3.89 3.70 16.77; F127 1.14 -2.84 16.23; F129 1.68 4.71 16.34; Cl132 -1.16 3.85 17.47; Al133 2.51 4.10 17.89; Cl134 -0.92 -0.42 16.91; C135 2.87 5.68 18.93; H136 3.72 6.27 18.58; H137 2.00 6.34 18.92; H138 3.07 5.43 19.98; C139 1.90 2.39 18.54; H140 1.66 1.64 17.78; H141 2.69 1.96 19.16; H142 1.02 2.48 19.18"}, "notes_on_the_results": {"doubts": ["DFT also converged a saddle 0.61 eV lower, on a proposed path that it didn't follow. That may belong to only a part of the step or lead to a poorer product, or the barrier may be that much lower."]}, "run_times": ["search for low forms with the learned potential PET-MAD and D3(BJ), 2 runs (132 atoms): 1,340 to 1,872 s each on 16 vCPUs (AMD EPYC, Intel Xeon).", "r²SCAN+rVV10 relaxation, with the learned potential PET-MAD choosing the steps, 17 runs (132 to 142 atoms): 43 to 212 s each on 16 vCPUs (AMD EPYC, Intel Xeon).", "r²SCAN+rVV10 single point, with a search for lower electronic states, 20 runs (132 to 142 atoms): 85 to 429 s each on 16 vCPUs (AMD EPYC, Intel Xeon).", "search for a molecule's low forms with the learned potential OrbMol-v2, 2 runs (10 atoms): 18 to 21 s each on 8 vCPUs (AMD EPYC).", "search for the step's paths with the learned potential PET-MAD and D3(BJ) (142 atoms): 10,512 s on 16 vCPUs (AMD EPYC).", "r²SCAN+rVV10 relaxation of a molecule in the DFT code, with the learned potential PET-MAD choosing the steps, 3 runs (10 atoms): 19 to 82 s each on 8 vCPUs (AMD EPYC, Intel Xeon).", "r²SCAN+rVV10 single point of a molecule in the DFT code, with a search for lower electronic states, 5 runs (10 atoms): 26 to 81 s each on 8 vCPUs (AMD EPYC, Intel Xeon).", "r²SCAN+rVV10 search for saddles and their ends in the DFT code, with the learned potential PET-MAD choosing the steps (142 atoms): 1,867 s on 16 vCPUs (AMD EPYC).", "rev-vdW-DF2 single point of a molecule in the DFT code, with a search for lower electronic states, 4 runs (10 atoms): 18 to 58 s each on 8 vCPUs (AMD EPYC, Intel Xeon).", "RPBE single point of a molecule in the DFT code, with a search for lower electronic states, 4 runs (10 atoms): 11 to 40 s each on 8 vCPUs (AMD EPYC, Intel Xeon).", "HSE06-D3(BJ) single point of a molecule in the DFT code, with a search for lower electronic states, 4 runs (10 atoms): 29 to 75 s each on 8 vCPUs (AMD EPYC, Intel Xeon).", "ωB97M-V single point of a molecule in the DFT code, with a search for lower electronic states, 2 runs (10 atoms): 50 to 168 s each on 8 vCPUs (AMD EPYC, Intel Xeon).", "rev-vdW-DF2 single point, with a search for lower electronic states, 5 runs (132 to 142 atoms): 46 to 147 s each on 16 vCPUs (AMD EPYC, Intel Xeon).", "RPBE single point, with a search for lower electronic states, 5 runs (132 to 142 atoms): 34 to 63 s each on 16 vCPUs (AMD EPYC).", "HSE06-D3(BJ) single point, with a search for lower electronic states, 2 runs (132 to 142 atoms): 22 to 27 s each on one H100.", "ωB97M-V single point, with a search for lower electronic states, 2 runs (132 to 142 atoms): 47 to 67 s each on one H100.", "rev-vdW-DF2 single points on 4 structures in the DFT code, with a search for lower electronic states (142 atoms): 587 s on 16 vCPUs (Intel Xeon).", "RPBE single points on 4 structures in the DFT code, with a search for lower electronic states (142 atoms): 397 s on 16 vCPUs (Intel Xeon).", "HSE06-D3(BJ) single points on 4 structures in the DFT code, with a search for lower electronic states (142 atoms): 99 s on one H100.", "ωB97M-V single points on 4 structures in the DFT code, with a search for lower electronic states (142 atoms): 184 s on one H100.", "r²SCAN+rVV10 force constants by finite differences in the DFT code, 5 runs (132 to 142 atoms): 252 to 2,812 s each on 16 vCPUs (AMD EPYC, Intel Xeon).", "r²SCAN+rVV10 force constants by finite differences in the DFT code, 2 runs (10 atoms): 241 to 710 s each on 8 vCPUs (AMD EPYC, Intel Xeon).", "search for bound states with the learned potential PET-MAD and D3(BJ) (142 atoms): 373 s on 16 vCPUs (AMD EPYC).", "HSE06-D3(BJ) single point, with a search for lower electronic states, 3 runs (132 atoms): 18 to 19 s each on one H200.", "ωB97M-V single point, with a search for lower electronic states, 3 runs (132 atoms): 46 to 55 s each on one H200.", "r²SCAN+rVV10 relaxation of a molecule in the DFT code, with the learned potential OrbMol-v2 choosing the steps, 2 runs (10 atoms): 19 to 28 s each on 16 vCPUs (AMD EPYC).", "a run of the DFT code that needed more memory, 2 runs (10 atoms): 33 to 49 s each on 8 vCPUs (AMD EPYC).", "ωB97M-V single point of a molecule in the DFT code, with a search for lower electronic states, 2 runs (10 atoms): 17 to 19 s each on one H200."]}